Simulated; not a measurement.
{"series": "Exchange of F in RuF5 with a co-reactant, in the gas", "what_changes": "the co-reactant", "about": "These values are gathered from the members' own records, and the series may have further members that aren't given here. A pair of members is compared in the methods that have both. The methods disagree on it if two put it in opposite orders, each by more than any stated margin, and it's otherwise too close to tell if one is within that margin. Signs are counted likewise. A percentage is null where the mean size is within the margin. Agreement between methods doesn't show that they're right.", "quantities": [{"quantity": "the reaction's enthalpy at 298 K, in kJ/mol", "methods_and_checks": ["Single points, in Gaussian bases, on PBE0-D3(BJ) structures, with shared vibrational and spin–orbit terms. CCSD(T) is in a triple-zeta basis, with MP2's correction to quadruple zeta. A member may never have been made. The check that follows covers only the members that are marked as within it. On 30 measured exchange enthalpies (nearly all the mean, per ligand, of replacing all of a centre's halides, methyls or hydrides with HF or water), ωB97M-V is off by a mean of 5 kJ/mol (11%), and passes the marks that were set beforehand."], "members": [{"member": "H2, which leaves H on the centre and gives H–F", "ωB97M-V": -95.6, "PBE0-D3(BJ)": -90.9, "r²SCAN-D4": -58.2, "ωB97M(2)": -84.9, "CCSD(T)": -111.4}, {"member": "SiH4, which leaves H on the centre and gives SiH3–F", "ωB97M-V": -205.8, "PBE0-D3(BJ)": -190.9, "r²SCAN-D4": -172.3, "ωB97M(2)": -194.4, "CCSD(T)": -223.0}, {"member": "NH3, which leaves NH2 on the centre and gives H–F", "ωB97M-V": -91.5, "PBE0-D3(BJ)": -79.1, "r²SCAN-D4": -52.1, "ωB97M(2)": -99.0, "CCSD(T)": -107.9}], "agreement": {"margin": 4.0, "all methods": {"on_each_member's_sign": {"agree": 3, "disagree": 0}, "on_each_pair's_order": {"agree": 2, "disagree": 1}}, "PBE0-D3(BJ) against ωB97M-V": {"on_each_member's_sign": {"agree": 3, "disagree": 0}, "on_each_pair's_order": {"agree": 3, "disagree": 0}, "mean_difference": 10.7, "mean_absolute_difference_as_percent_of_the_mean_size": 8.1, "mean_absolute_difference_in_changes_between_members_as_percent_of_their_mean_size": 8.9}, "r²SCAN-D4 against ωB97M-V": {"on_each_member's_sign": {"agree": 3, "disagree": 0}, "on_each_pair's_order": {"agree": 3, "disagree": 0}, "mean_difference": 36.8, "mean_absolute_difference_as_percent_of_the_mean_size": 28.1, "mean_absolute_difference_in_changes_between_members_as_percent_of_their_mean_size": 5.2}, "ωB97M(2) against ωB97M-V": {"on_each_member's_sign": {"agree": 3, "disagree": 0}, "on_each_pair's_order": {"agree": 2, "disagree": 1}, "mean_difference": 4.87, "mean_absolute_difference_as_percent_of_the_mean_size": 7.5, "mean_absolute_difference_in_changes_between_members_as_percent_of_their_mean_size": 16.5}, "CCSD(T) against ωB97M-V": {"on_each_member's_sign": {"agree": 3, "disagree": 0}, "on_each_pair's_order": {"agree": 2, "disagree": 0, "too_close_to_tell": 1}, "mean_difference": -16.5, "mean_absolute_difference_as_percent_of_the_mean_size": 12.6, "mean_absolute_difference_in_changes_between_members_as_percent_of_their_mean_size": 1.2}}}, {"quantity": "the saddle point's enthalpy over the separate reactants at 298 K, in kJ/mol", "methods_and_checks": ["Single points, in Gaussian bases, on PBE0-D3(BJ) structures, with shared vibrational and spin–orbit terms. CCSD(T) is in a triple-zeta basis, with MP2's correction to quadruple zeta. A member may never have been made. The check that follows covers only the members that are marked as within it. A check on 9 measured activation energies (of β-hydride elimination from alkyls of B, Al and Ga, and of the decay of SiH4, Si2H6 and GeH4) missed its marks, as only 5 gave a saddle in PBE0. With ωB97M-V added for such saddles, 9 of the same cases give one, and ωB97M-V is off by a mean of 10 kJ/mol (6.3%), and most on Si2H6, whose saddle lies under its products. Its changes between like molecules are 83% off, and too few are clear for a verdict. Any complex of the two reactants isn't calculated here. Where a Lewis acid meets a base such as NH3 or H2O, the barrier from their complex can be higher by 100 kJ/mol or more."], "members": [{"member": "H2, which leaves H on the centre and gives H–F", "note": "Oxidative addition followed by reductive elimination, a common path on a centre with d electrons to spare, wasn't searched.", "ωB97M-V": 47.0, "PBE0-D3(BJ)": 37.6, "r²SCAN-D4": 37.7, "ωB97M(2)": 48.1, "CCSD(T)": 44.2}, {"member": "SiH4, which leaves H on the centre and gives SiH3–F", "note": "The saddle lies below the separate reactants, which first bind to each other. Oxidative addition followed by reductive elimination, a common path on a centre with d electrons to spare, wasn't searched.", "ωB97M-V": -49.9, "PBE0-D3(BJ)": -49.2, "r²SCAN-D4": -51.2, "ωB97M(2)": -47.6, "CCSD(T)": -55.8}], "agreement": {"margin": 4.0, "all methods": {"on_each_member's_sign": {"agree": 2, "disagree": 0}, "on_each_pair's_order": {"agree": 1, "disagree": 0}}, "PBE0-D3(BJ) against ωB97M-V": {"on_each_member's_sign": {"agree": 2, "disagree": 0}, "on_each_pair's_order": {"agree": 1, "disagree": 0}, "mean_difference": -4.35, "mean_absolute_difference_as_percent_of_the_mean_size": 10.4, "mean_absolute_difference_in_changes_between_members_as_percent_of_their_mean_size": 10.4}, "r²SCAN-D4 against ωB97M-V": {"on_each_member's_sign": {"agree": 2, "disagree": 0}, "on_each_pair's_order": {"agree": 1, "disagree": 0}, "mean_difference": -5.3, "mean_absolute_difference_as_percent_of_the_mean_size": 10.9, "mean_absolute_difference_in_changes_between_members_as_percent_of_their_mean_size": 8.3}, "ωB97M(2) against ωB97M-V": {"on_each_member's_sign": {"agree": 2, "disagree": 0}, "on_each_pair's_order": {"agree": 1, "disagree": 0}, "mean_difference": 1.7, "mean_absolute_difference_as_percent_of_the_mean_size": 3.5, "mean_absolute_difference_in_changes_between_members_as_percent_of_their_mean_size": 1.2}, "CCSD(T) against ωB97M-V": {"on_each_member's_sign": {"agree": 2, "disagree": 0}, "on_each_pair's_order": {"agree": 1, "disagree": 0}, "mean_difference": -4.35, "mean_absolute_difference_as_percent_of_the_mean_size": 9.0, "mean_absolute_difference_in_changes_between_members_as_percent_of_their_mean_size": 3.2}}}]}